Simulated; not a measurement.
{"formula": "LiMgAlH6", "space_group": "P321", "property": "large polarons", "method": {"name": "r²SCAN, by Fröhlich's model and Feynman's solution of it, from the band masses, the Born charges and the vibrations at Γ", "program": "dft", "known_error": "In our tests on six simple semiconductors and halides, the electrons' coupling lay within 20% of the value that follows from measurements in five (listed by Devreese, arXiv:cond-mat/0004497) and was half of it in CuCl (whose measured phonon we took from memory), and holes, edges of d or f bands and compounds of Pb, Bi or Po weren't tested."}, "notes": ["Masses are in electron masses, at the polar phonons' energy from each band edge, and α is the Fröhlich coupling. The model leaves out short-range forces, which can trap a carrier whatever its α.", "Here k is in the reciprocal vectors of the cell that is given.", "The remaining notes are on the crystal's structure and ground state.", "The gap in r²SCAN is typically 20 to 30% too narrow, by our tests."], "values": {"electron_frohlich_coupling": 1.13, "electron_polaron_binding_meV": 148, "electron_polaron_mass_m_e": 0.54, "hole_frohlich_coupling": null, "hole_polaron_binding_meV": null, "hole_polaron_mass_m_e": null, "mean_longitudinal_polar_phonon_meV": 128}, "structure": {"cell": {"a": 7.949, "c": 4.348}, "sites": [["Li", "3e", 0.2955, 0, 0], ["Mg", "3f", 0.6374, 0, 0.5], ["Al", "1b", 0, 0, 0.5], ["Al", "2d", "1/3", "2/3", 0.0034], ["H", "6g", 0.0941, 0.8852, 0.2812], ["H", "6g", 0.127, 0.5461, 0.2294], ["H", "6g", 0.2222, 0.7625, 0.7789]], "relaxed_in": "r²SCAN", "starting_structure": "a calculated one from the Materials Project"}, "ground_state": {"method": "r²SCAN", "program": "dft", "energy_above_hull_meV_per_atom": 0, "magnetic_order": "none"}, "notes_on_the_results": {"notes": ["ε∞ is 3.75 and ε₀ is 9.49, and 1/ε∞ − 1/ε₀, as a mean over directions, is 0.162. The longitudinal polar modes that screen most lie between 47 and 199 meV. One mean stands for them only roughly.", "Electrons, at Γ: the conductivity mass is 0.43, and α uses ⟨√m⟩² = 0.43. Summed over the polar modes, α is 1.13, and with a mean phonon of 128 meV the length √(ħ/2mω) is 8.3 Å. The polaron is bound by 148 meV, and its mass is 0.54.", "Holes, at a point near k = (0.22, 0.28, 0.01): the conductivity mass is 2.6, and α uses ⟨√m⟩² = 3.6. Summed over the polar modes, α is 3.25, and with a mean phonon of 129 meV the length √(ħ/2mω) is 2.9 Å. The polaron is bound by 439 meV, and its mass is 6.9. With the band's anisotropy, the coupling adds to the polaron's mass, to first order, as α = 4.64 would in a round band. By direction and band, the masses run from about 1.1 to 14 or more, so one mass stands for them only roughly. The polaron's binding and mass are unsure, and α is rough, since the length is too short for a model that treats the crystal as a continuum. None of these numbers for the holes counts as a value, since in some directions their band turns back short of the energy at which its mass is fitted, so that the fitted masses jump from one direction to the next.", "Each band within 0.12 eV of an edge is calculated out to 0.4 Å⁻¹ from it, and interpolated smoothly between the calculated directions. The conductivity mass is from the carriers' mean squared speed in those bands, by Boltzmann's weights. Their kT is set to two fifths of the phonons' energy, so that a parabolic band's current would be carried at that energy.", "For the coupling and the range of masses, a band is taken as a parabola in each direction, which understates α and the polaron's mass where it flattens further out. Where it doesn't reach the phonons' energy, the parabola is fitted where it comes nearest to that, and is rough. In the coupling, a split-off band counts by its Boltzmann factor at 300 K, or is left out if it's over 0.04 eV away and flat in some direction. A polaron's mass is the conductivity mass times the factor that Feynman's whole solution gives for the ellipsoid that best fits its band."]}, "run_times": {"this_property": ["r²SCAN DFPT Γ-point phonons, permittivity and Born charges with their ground state (27 atoms, 36 k-points, further k-points of its own for the field's response): 27 s on 16 vCPUs (AMD EPYC).", "r²SCAN single point with band energies, 2 runs (27 atoms, 36 k-points): 8 s (bands at 56 k-points) and 18 s (bands at 393 k-points) on 16 vCPUs (AMD EPYC).", "r²SCAN single point with band energies (27 atoms, 36 k-points, bands at 1 k-point): 8 s on 4 vCPUs (AMD EPYC).", "Together these used 15 vCPU-minutes."]}}